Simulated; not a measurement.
{"formula": "C", "space_group": "Fd-3m", "property": "a dopant's or impurity's charge states, levels and formation energy", "of": {"defect": "Ca on C's site"}, "series": ["Guests on C's site in C (Fd-3m)", "Ca on C's site in different crystals"], "results": {"r²SCAN": {"method": {"name": "r²SCAN supercell at one k-point, searched from several starting structures in PBEsol, with more supplied afterwards, corrected for its size, and set against HSE06's band edges, with the energies of the states that are stable or nearly so from a larger supercell of 280 atoms", "program": "VASP 6.6.1 for the supercells and the alignment of the band edges, and our DFT code for the host's permittivities, gap in HSE06 and competing phases, with our own scripts for the search, the relaxations and the size correction", "known_error": "As it's run here, against 16 measured levels of s and p elements on a site (12 in Si or Ge), this method was 0.09 eV off on average, or 7% of the gap (34% at worst), where guessing mid-gap is 31% off. That passed our mark. It gave no value for 2 more. The tests of the method as it's run here weren't blind: the calculation, and our rules for which values count, were refined after results on those cases had been seen, though nothing was fitted to them. Formation energies were checked only for 8 interstitial 3d metals in Si, and were 0.43 eV (16%) from measured ones on average, and mostly too low.", "formation_energies": "They are VASP's, all lowered by 0.22 eV, which is our DFT code's difference from it on single points at a charge of −1, each with its own elements. That is because VASP's PAW files here are lighter."}, "values": {"host_band_gap_in_HSE06_eV": 5.3, "stable_charges": [2, 1, 0, -1, -2], "transition_levels": [{"charges": "+2/+1", "above_valence_band_eV": 0.72, "below_conduction_band_eV": 4.58}, {"charges": "+1/0", "above_valence_band_eV": 1.98, "below_conduction_band_eV": 3.32}, {"charges": "0/-1", "above_valence_band_eV": 2.52, "below_conduction_band_eV": 2.78}, {"charges": "-1/-2", "above_valence_band_eV": 3.96, "below_conduction_band_eV": 1.34}], "formation_energy_with_fermi_level_at_valence_band_top_eV": {"+2": 14.4, "+1": 15.12, "0": 17.1, "-1": 19.62, "-2": 23.58}, "formation_energy_with_fermi_level_in_mid_gap_eV": 16.97, "growth_for_these_energies": {"favours_the_defect": "most", "chemical_potentials_from_elements_at_0_K_eV": {"Ca": -0.85, "C": 0.12}, "in_equilibrium_with": ["solid Ca₂C₃ from our own calculations"]}, "unpaired_electrons": {"+2": 2, "+1": 1, "0": null, "-1": 1, "-2": 0}, "capture_of_a_carrier": {"charge_before": 0, "captures": "electron", "zero_phonon_line_eV": 2.78, "relaxation_energy_eV": 0.28, "mean_phonon_energy_meV": 94, "huang_rhys_factor": 2.9, "classical_barrier_to_nonradiative_capture_eV": 5.61, "emission_peak_if_radiative_eV": 2.5, "emission_width_at_300_K_eV": 0.39}}, "bader_charges": {"method": "Bader's partition of r²SCAN's density in our DFT code, on VASP's structures and spins, in units of e. They are usually much smaller than formal charges.", "by_the_cell's_charge": {"+1": {"guest": 1.18, "atom_that_it_replaces": 0.0, "nearest_neighbours": [{"element": "C", "count": 5, "mean_charge": -0.2, "in_the_perfect_crystal": 0.0}]}, "0": {"guest": 1.07, "atom_that_it_replaces": 0.0, "nearest_neighbours": [{"element": "C", "count": 4, "mean_charge": -0.23, "in_the_perfect_crystal": 0.0}]}, "−1": {"guest": 1.08, "atom_that_it_replaces": 0.0, "nearest_neighbours": [{"element": "C", "count": 4, "mean_charge": -0.25, "in_the_perfect_crystal": 0.0}]}, "−2": {"guest": 1.06, "atom_that_it_replaces": 0.0, "nearest_neighbours": [{"element": "C", "count": 4, "mean_charge": -0.27, "in_the_perfect_crystal": 0.0}]}}}, "second_code": {"method": "Our DFT code repeated the stable states in r²SCAN as single points on VASP's structures and spins, with its own PAW files and its own energies of the elements. It then searched each for a lower electronic state, with the spin free and the atoms held. The structures, the band edges, any change in a larger supercell and any hydrogen-like estimate are taken from the first calculation, so those aren't checked.", "levels_above_valence_band": {"(+2/+1)": {"VASP_eV": 0.72, "dft_eV": 0.77, "difference_as_percent_of_the_gap": 1.0}, "(+1/0)": {"VASP_eV": 1.98, "dft_eV": 1.93, "difference_as_percent_of_the_gap": -1.0}, "(0/−1)": {"VASP_eV": 2.52, "dft_eV": 2.54, "difference_as_percent_of_the_gap": 0.4}, "(−1/−2)": {"VASP_eV": 3.96, "dft_eV": 3.97, "difference_as_percent_of_the_gap": 0.2}}, "formation_energy_from_the_elements_in_mid_gap": {"VASP_eV": 16.23, "dft_eV": 16.01, "difference_as_percent": -1.4}, "search_by_charge": {"+2": "It found no state more than 0.05 eV lower.", "+1": "It found no state more than 0.05 eV lower.", "0": "It found no state more than 0.05 eV lower.", "−1": "It found no state more than 0.05 eV lower.", "−2": "It found no state more than 0.05 eV lower."}}, "g0w0": {"method": "Our DFT code ran G₀W₀ from r²SCAN, without spin–orbit coupling, on the host's own cell, with a k-mesh of 6×6×6, and on the defect's closed shells, with the supercell's 128 sites and one k-point. A closed shell's quasiparticle gives the level with the atoms held, and our own code corrects that for the cell's size, taking its charge as a point. VASP's energy of the relaxation that follows is added where an electron leaves, and subtracted where one arrives. A level that takes several electrons at once is the mean of its steps. These levels weren't converged in the cell's size or checked against measurements, and a d or f level can depend strongly on the functional from which G₀W₀ starts.", "host's_gap_eV": 5.78, "levels": {"(+1/0)": {"r²SCAN's_level_as_percent_of_HSE06's_gap": 37, "doubt": "Our DFT code warned of this quasiparticle, or it mixes several of r²SCAN's orbitals.", "G₀W₀'s_level_above_its_valence_band_eV": 2.33, "as_percent_of_its_gap": 40, "steps": [{"from_charge": 0, "to_charge": 1, "G₀W₀'s_level_with_the_atoms_held_eV": 1.8, "r²SCAN's_relaxation_energy_in_the_first_supercell_eV": 0.15, "doubt": "Relaxed from its copy nearest the initial structure, the final state lies 0.07 eV lower in this supercell, so the relaxation energy is unsure by at least that difference.", "change_in_a_larger_supercell_eV": 0.38}]}, "(0/−1)": {"r²SCAN's_level_as_percent_of_HSE06's_gap": 48, "G₀W₀'s_level_above_its_valence_band_eV": 2.75, "as_percent_of_its_gap": 48, "steps": [{"from_charge": 0, "to_charge": -1, "G₀W₀'s_level_with_the_atoms_held_eV": 3.47, "r²SCAN's_relaxation_energy_in_the_first_supercell_eV": 0.29, "change_in_a_larger_supercell_eV": -0.43}]}, "(−1/−2)": {"r²SCAN's_level_as_percent_of_HSE06's_gap": 75, "G₀W₀'s_level_above_its_valence_band_eV": 4.31, "as_percent_of_its_gap": 75, "steps": [{"from_charge": -2, "to_charge": -1, "G₀W₀'s_level_with_the_atoms_held_eV": 4.5, "r²SCAN's_relaxation_energy_in_the_first_supercell_eV": 0.32, "change_in_a_larger_supercell_eV": -0.51}]}}}}, "HSE06": {"method": {"name": "HSE06 supercell at one k-point, with the atoms relaxed from where r²SCAN left them after a search in PBEsol, and from the structures that were supplied afterwards, and corrected for its size, with r²SCAN's changes of energy in a larger supercell of 280 atoms", "program": "Our DFT code, after the semilocal runs in VASP 6.6.1, with our own scripts for the search, the relaxations and the size correction", "known_error": "As it's run here, against 18 measured levels of s and p elements on a site (13 in Si or Ge), this method was 0.08 eV off on average, or 9% of the gap (36% at worst), and mostly too high, where guessing mid-gap is 32% off. That passed our mark. The tests of the method as it's run here weren't blind: the calculation, and our rules for which values count, were refined after results on those cases had been seen, though nothing was fitted to them."}, "values": {"host_band_gap_eV": 5.3, "stable_charges": [2, 1, 0, -1, -2], "transition_levels": [{"charges": "+2/+1", "above_valence_band_eV": 0.59, "below_conduction_band_eV": 4.71}, {"charges": "+1/0", "above_valence_band_eV": 1.86, "below_conduction_band_eV": 3.44}, {"charges": "0/-1", "above_valence_band_eV": 2.38, "below_conduction_band_eV": 2.92}, {"charges": "-1/-2", "above_valence_band_eV": 3.86, "below_conduction_band_eV": 1.44}], "capture_of_a_carrier": {"charge_before": 0, "captures": "electron", "zero_phonon_line_eV": 2.92, "relaxation_energy_eV": 0.32, "mean_phonon_energy_meV": 92, "huang_rhys_factor": 3.5, "classical_barrier_to_nonradiative_capture_eV": 5.2, "emission_peak_if_radiative_eV": 2.59, "emission_width_at_300_K_eV": 0.42}}}, "DD-RSH-CAM": {"method": {"name": "DD-RSH-CAM supercell at one k-point, with the atoms relaxed from where r²SCAN left them after a search in PBEsol, and from the structures that were supplied afterwards, and corrected for its size, with r²SCAN's changes of energy in a larger supercell of 280 atoms", "program": "Our DFT code, after the semilocal runs in VASP 6.6.1, with our own scripts for the search, the relaxations and the size correction", "known_error": "As it's run here, against 16 measured levels of s and p elements on a site (13 in Si or Ge), this method was 0.10 eV off on average, or 10% of the gap (42% at worst), and mostly too high, where guessing mid-gap is 31% off. That passed our mark. It gave no value for 2 more. The tests of the method as it's run here weren't blind: the calculation, and our rules for which values count, were refined after results on those cases had been seen, though nothing was fitted to them."}, "values": {"host_band_gap_eV": 5.56, "stable_charges": [2, 1, 0, -1, -2], "transition_levels": [{"charges": "+2/+1", "above_valence_band_eV": 0.76, "below_conduction_band_eV": 4.8}, {"charges": "+1/0", "above_valence_band_eV": 2.07, "below_conduction_band_eV": 3.49}, {"charges": "0/-1", "above_valence_band_eV": 2.57, "below_conduction_band_eV": 2.98}, {"charges": "-1/-2", "above_valence_band_eV": 4.06, "below_conduction_band_eV": 1.5}], "capture_of_a_carrier": {"charge_before": 0, "captures": "electron", "zero_phonon_line_eV": 2.98, "relaxation_energy_eV": 0.33, "mean_phonon_energy_meV": 93, "huang_rhys_factor": 3.6, "classical_barrier_to_nonradiative_capture_eV": 5.33, "emission_peak_if_radiative_eV": 2.65, "emission_width_at_300_K_eV": 0.42}}}}, "formation_energy_from_the_elements_in_mid_gap": {"about": "The guest comes from its element at 0 K, and any atom that it replaces returns to its own, so no compound limits their chemical potentials. The Fermi level is in the middle of HSE06's gap, and each method has its own lowest charge there. The elements have r²SCAN's structures and magnetic orders in each method, but for weak moments and moves worth under 0.05 eV, and any change that r²SCAN found in a larger supercell is added in each, unless the notes on HSE06 say otherwise. Unless it's noted otherwise, the r²SCAN and rev-vdW-DF2 values are VASP's, shifted by our DFT code's difference from it on single points in r²SCAN. The HSE06 value comes from the same code and supercells as its levels, with no dispersion forces. The rev-vdW-DF2 value comes from single points in VASP on r²SCAN's structures and spins, at each charge within 0.5 eV of the lowest in r²SCAN. HSE06's and rev-vdW-DF2's formation energies haven't been checked against measurements. The shift of VASP's values is 0.22 eV downwards.", "r²SCAN": {"program": "VASP, shifted towards our DFT code", "charge": -1, "energy_eV": 16.01}, "HSE06": {"program": "our DFT code", "charge": -1, "energy_eV": 16.43, "by_charge_with_fermi_level_at_valence_band_top_eV": {"+2": 14.25, "+1": 14.84, "0": 16.7, "−1": 19.08, "−2": 22.94}}, "rev-vdW-DF2": {"program": "VASP, shifted towards our DFT code", "charge": -1, "energy_eV": 15.4}, "agreement": {"on_the_sign": "they agree", "spread_eV": 1.03, "spread_as_percent_of_the_mean_size": 6}}, "explaining_quantities": {"about": "These are for the first supercell, and the charges that came out stable, except those whose energy is only an estimate. Each functional relaxes from the last one's structure, and stops once it's predicted to gain under 8 meV more (16 in r²SCAN, after its first step), so distances may be a few hundredths of an Å off its own minimum, or still the last one's. One k-point can split bonds that should be equal, by as much as 6% for a soft centre in a narrow gap, and so a splitting of that size doesn't show a real distortion. A guest's move off its site may be false too. Orbitals are Kohn–Sham ones at the supercell's one k-point, which misses the band edges, and count from that functional's own valence-band top with no correction for the cell's charge, so they aren't transition levels. The nearest atoms needn't all be bonded.", "host_band_edges_on_r²SCAN's_structure_with_the_mean_potentials_aligned": {"r²SCAN": {"valence_band_top_eV": 0.0, "conduction_band_bottom_eV": 4.33}, "HSE06": {"valence_band_top_eV": -0.6, "conduction_band_bottom_eV": 4.7}}, "host_static_permittivity_in_r²SCAN_principal_values": [5.8, 5.8, 5.8], "r²SCAN": {"moments_and_shares": "within VASP's atomic spheres", "nearest_atoms_of_the_replaced_atom_Å": {"C": [1.54, 1.54, 1.54, 1.54]}, "by_charge": {"+1": {"nearest_atoms_Å": {"C": [1.93, 1.96, 1.97, 2.04, 2.33, 2.38, 2.39]}, "guest_off_its_site_Å": 0.28, "largest_move_of_a_host_atom_Å": 0.52, "the_cell's_moment_μB": 1, "moment_on_the_guest_μB": 0.1, "highest_filled_orbital": {"eV": 0.9, "percent_on_the_guest": 24}, "lowest_empty_orbital": {"eV": 1.86, "percent_on_the_guest": 26}}, "0": {"is_settled": false, "nearest_atoms_Å": {"C": [1.82, 1.83, 2.06, 2.06, 2.28]}, "guest_off_its_site_Å": 0.47, "largest_move_of_a_host_atom_Å": 0.5, "the_cell's_moment_μB": 0, "highest_filled_orbital": {"eV": 1.42, "percent_on_the_guest": 23}, "lowest_empty_orbital": {"eV": 2.17, "percent_on_the_guest": 19}}, "-1": {"nearest_atoms_Å": {"C": [1.88, 1.88, 2.01, 2.03, 2.34, 2.34]}, "guest_off_its_site_Å": 0.35, "largest_move_of_a_host_atom_Å": 0.51, "the_cell's_moment_μB": 1, "moment_on_the_guest_μB": 0.13, "highest_filled_orbital": {"eV": 1.97, "percent_on_the_guest": 19}, "lowest_empty_orbital": {"eV": 3.15, "percent_on_the_guest": 22}}, "-2": {"nearest_atoms_Å": {"C": [1.92, 1.93, 1.97, 1.98]}, "largest_move_of_a_host_atom_Å": 0.46, "the_cell's_moment_μB": 0, "highest_filled_orbital": {"eV": 2.77, "percent_on_the_guest": 24}, "lowest_empty_orbital": {"eV": 5.13, "percent_on_the_guest": 1}}}}, "HSE06": {"moments_and_shares": "Hirshfeld's and Voronoi's, in our DFT code", "nearest_atoms_of_the_replaced_atom_Å": {"C": [1.54, 1.54, 1.54, 1.54]}, "by_charge": {"+2": {"nearest_atoms_Å": {"C": [1.93, 1.94, 2.05, 2.05]}, "guest_off_its_site_Å": 0.21, "largest_move_of_a_host_atom_Å": 0.51, "the_cell's_moment_μB": 2, "moment_on_the_guest_μB": 0.26, "highest_filled_orbital": {"eV": -0.22, "percent_on_the_guest": 8}, "lowest_empty_orbital": {"eV": 1.92, "percent_on_the_guest": 15}}, "+1": {"nearest_atoms_Å": {"C": [1.93, 1.96, 1.97, 2.03, 2.33, 2.37, 2.38]}, "guest_off_its_site_Å": 0.28, "largest_move_of_a_host_atom_Å": 0.52, "the_cell's_moment_μB": 1, "moment_on_the_guest_μB": 0.11, "highest_filled_orbital": {"eV": 0.92, "percent_on_the_guest": 14}, "lowest_empty_orbital": {"eV": 2.57, "percent_on_the_guest": 13}}, "0": {"nearest_atoms_Å": {"C": [1.82, 1.82, 2.07, 2.07, 2.27, 2.27, 2.27, 2.27]}, "guest_off_its_site_Å": 0.5, "largest_move_of_a_host_atom_Å": 0.51, "the_cell's_moment_μB": 0, "highest_filled_orbital": {"eV": 1.55, "percent_on_the_guest": 13}, "lowest_empty_orbital": {"eV": 2.99, "percent_on_the_guest": 10}}, "-1": {"nearest_atoms_Å": {"C": [1.88, 1.88, 2.02, 2.04, 2.34, 2.34]}, "guest_off_its_site_Å": 0.36, "largest_move_of_a_host_atom_Å": 0.52, "the_cell's_moment_μB": 1, "moment_on_the_guest_μB": 0.12, "highest_filled_orbital": {"eV": 2.08, "percent_on_the_guest": 10}, "lowest_empty_orbital": {"eV": 3.93, "percent_on_the_guest": 11}}, "-2": {"nearest_atoms_Å": {"C": [1.93, 1.93, 1.98, 1.99]}, "largest_move_of_a_host_atom_Å": 0.47, "the_cell's_moment_μB": 0, "highest_filled_orbital": {"eV": 2.92, "percent_on_the_guest": 12}, "lowest_empty_orbital": {"eV": 6.11, "percent_on_the_guest": 1}}}}, "DD-RSH-CAM": {"moments_and_shares": "Hirshfeld's and Voronoi's, in our DFT code", "nearest_atoms_of_the_replaced_atom_Å": {"C": [1.54, 1.54, 1.54, 1.54]}, "by_charge": {"+2": {"nearest_atoms_Å": {"C": [1.94, 1.94, 2.04, 2.05]}, "guest_off_its_site_Å": 0.2, "largest_move_of_a_host_atom_Å": 0.51, "the_cell's_moment_μB": 2, "moment_on_the_guest_μB": 0.26, "highest_filled_orbital": {"eV": -0.24, "percent_on_the_guest": 8}, "lowest_empty_orbital": {"eV": 2.33, "percent_on_the_guest": 15}}, "+1": {"nearest_atoms_Å": {"C": [1.93, 1.96, 1.97, 2.04, 2.32, 2.36, 2.38]}, "guest_off_its_site_Å": 0.29, "largest_move_of_a_host_atom_Å": 0.52, "the_cell's_moment_μB": 1, "moment_on_the_guest_μB": 0.12, "highest_filled_orbital": {"eV": 0.88, "percent_on_the_guest": 13}, "lowest_empty_orbital": {"eV": 2.99, "percent_on_the_guest": 13}}, "0": {"nearest_atoms_Å": {"C": [1.82, 1.82, 2.07, 2.07, 2.27, 2.27, 2.27, 2.27]}, "guest_off_its_site_Å": 0.5, "largest_move_of_a_host_atom_Å": 0.51, "the_cell's_moment_μB": 0, "highest_filled_orbital": {"eV": 1.51, "percent_on_the_guest": 12}, "lowest_empty_orbital": {"eV": 3.41, "percent_on_the_guest": 10}}, "-1": {"nearest_atoms_Å": {"C": [1.89, 1.89, 2.02, 2.04, 2.33, 2.33, 2.36, 2.36]}, "guest_off_its_site_Å": 0.36, "largest_move_of_a_host_atom_Å": 0.52, "the_cell's_moment_μB": 1, "moment_on_the_guest_μB": 0.11, "highest_filled_orbital": {"eV": 2.04, "percent_on_the_guest": 10}, "lowest_empty_orbital": {"eV": 4.35, "percent_on_the_guest": 11}}, "-2": {"nearest_atoms_Å": {"C": [1.93, 1.93, 1.98, 1.99]}, "largest_move_of_a_host_atom_Å": 0.47, "the_cell's_moment_μB": 0, "highest_filled_orbital": {"eV": 2.9, "percent_on_the_guest": 12}, "lowest_empty_orbital": {"eV": 6.38, "percent_on_the_guest": 1}}}}}, "structure": {"host": {"relaxed_in": "r²SCAN", "relaxed_by": "our DFT code", "origin_choice": 2, "cell": {"a": 3.56}, "sites": [["C", "8a", 0.125, 0.125, 0.125]], "starting_structure": "a measured one from the Crystallography Open Database"}, "defect_in_r²SCAN": {"supercell_vectors_Å": [[7.119, -7.119, 0.0], [7.119, 0.0, 7.119], [0.0, -7.119, 7.119]], "the_16_nearest_atoms_from_the_guest_by_charge_Å": {"+2": [["C", -0.73, -1.21, -1.21], ["C", -0.73, 1.21, 1.21], ["C", 1.46, 1.07, -1.07], ["C", 1.46, -1.07, 1.07], ["C", -1.44, -0.05, -1.84], ["C", -1.44, -1.84, -0.05], ["C", -1.44, 1.84, 0.05], ["C", -1.44, 0.05, 1.84], ["C", 0.38, 1.79, -1.79], ["C", 0.38, -1.79, 1.79], ["C", -2.3, 0.87, -0.87], ["C", -2.29, -0.87, 0.87], ["C", 0.38, -1.85, -1.85], ["C", 0.38, 1.85, 1.85], ["C", 2.17, -0.01, -1.79], ["C", 2.17, 0.01, 1.8]], "+1": [["C", -1.31, 1.01, 0.99], ["C", 1.06, -1.35, 0.95], ["C", 1.05, 0.96, -1.36], ["C", -1.11, -1.2, -1.22], ["C", -0.13, 1.66, 1.64], ["C", 1.72, -0.2, 1.63], ["C", 1.72, 1.65, -0.22], ["C", -1.93, -0.16, 1.63], ["C", -1.93, 1.65, -0.18], ["C", -0.09, -1.99, 1.62], ["C", -0.09, 1.64, -2.01], ["C", 1.72, -1.99, -0.19], ["C", 1.71, -0.17, -2.01], ["C", 0.78, 0.71, 2.49], ["C", 0.78, 2.51, 0.69], ["C", -1.9, -1.96, -0.21]], "0, not settled": [["C", -0.62, -1.21, -1.22], ["C", -0.62, 1.22, 1.21], ["C", 1.5, -0.99, 0.99], ["C", 1.5, 1.0, -1.0], ["C", -1.34, -1.84, -0.05], ["C", -1.34, 0.05, 1.85], ["C", -1.34, -0.05, -1.85], ["C", -1.34, 1.85, 0.04], ["C", -2.19, -0.87, 0.87], ["C", -2.19, 0.88, -0.88], ["C", 0.51, -1.78, 1.78], ["C", 0.51, 1.79, -1.79], ["C", 0.5, -1.84, -1.84], ["C", 0.5, 1.84, 1.84], ["C", -0.4, -0.87, 2.67], ["C", -0.4, -2.67, 0.87]], "-1": [["C", -0.79, -1.18, -1.23], ["C", -0.79, 1.23, 1.19], ["C", 1.42, -1.01, 1.01], ["C", 1.4, 1.04, -1.04], ["C", -1.47, -1.82, -0.07], ["C", -1.47, 0.07, 1.82], ["C", -1.47, -0.02, -1.86], ["C", -1.47, 1.86, 0.02], ["C", 0.39, -1.77, 1.77], ["C", 0.38, 1.81, -1.81], ["C", -2.32, -0.86, 0.86], ["C", 0.35, -1.81, -1.85], ["C", 0.35, 1.86, 1.81], ["C", -2.31, 0.9, -0.9], ["C", 2.15, 0.0, 1.77], ["C", 2.15, -1.77, 0.0]], "-2": [["C", -1.01, 1.14, 1.17], ["C", -1.01, -1.18, -1.14], ["C", 1.25, 1.07, -1.08], ["C", 1.23, -1.1, 1.09], ["C", -1.69, 1.8, 0.05], ["C", -1.69, -0.06, -1.81], ["C", -1.69, 0.02, 1.83], ["C", -1.69, -1.84, -0.03], ["C", 0.17, 1.78, -1.79], ["C", 0.1, 1.8, 1.83], ["C", 0.17, -1.82, 1.81], ["C", 0.1, -1.84, -1.81], ["C", 1.94, 1.79, -0.02], ["C", 1.94, 0.01, -1.79], ["C", 1.94, -0.05, 1.81], ["C", 1.94, -1.82, 0.04]]}}}, "notes": {"on all the methods": ["Charges from +4 to −2 were calculated, in a supercell of 128 atoms whose images lie 10.1 Å apart. There, at one mean-value k-point, away from Γ, VASP relaxed 81 defect structures with PBEsol, and then, with r²SCAN, the best at each charge that the defect held. A relaxation stops, often at its first step in the second functional, once it is predicted to gain under 4 meV more in the first or 8 meV in the second (16 after its first step), and that gain is counted. One that runs out of steps may have up to 50 meV left. The size correction (after Kumagai and Oba) uses a static permittivity of 5.8. Of the structures in PBEsol, 52 began from random distortions, at charges of +2, +1, 0, −1 and −2. Where PBEsol left other forms near the best there, the lowest few were relaxed in r²SCAN too. That stage, with its finds carried to nearby charges, lowered the first supercell's own state by 0.36 eV at 0. After all that, two more structures were supplied, since other runs of ours suggested a lower state or a further stable charge. At +2 and +1 there were two that we had relaxed from a starting structure with opposed moments. Each was relaxed in r²SCAN in the first supercell and, if it was sound there, in the larger one, which decides. That lowered r²SCAN's own state by 0.27 eV at +1. At +2 it gave no clearly lower state that is counted in r²SCAN. No such find was supplied at other charges, whose changes in the larger supercell stay as they were.", "At a charge of −2 the larger supercell changed the energy by far more than is usual, so the two cells may have relaxed to different structures, and the energies and levels there are less sure.", "Only the nearest neighbours are listed, so longer bonds may be left out.", "Every value leaves out spin–orbit coupling, which in r²SCAN hardly changes the host's gap.", "The host was relaxed with its symmetry kept. On a coarser k-mesh that both codes took, VASP's gap with the supercell's PAW files differs from our DFT code's in HSE06 by −0.018 eV (−0.3%), and in DD-RSH-CAM by −0.009 eV (−0.2%).", "DD-RSH-CAM's share of exact exchange comes from the electronic permittivity in r²SCAN, and wasn't made self-consistent. Fitted to the screening in the random-phase approximation on r²SCAN's bands, its inverse range is 1.68 Å⁻¹.", "The search can still miss a lower structure. In 91 settled defects of a random sample, twelve further random starting structures at each charge that they held lowered the least energy at some Fermi level by over 0.1 eV in 11, in r²SCAN's first supercell. The median of those falls was 0.4 eV (17% of the gap), and the largest 1.9 eV. Counting unstable charges too, 27 of 424 states fell by over 0.1 eV. This record's values include no such further random structures.", "At a charge of 0, the stage with random starts replaced the search's earlier state, for a gain of under 0.5 eV. That earlier state didn't go on to any larger supercell or hybrid, where it could be the lower. ", "To scale any error here, 0.1 eV is 1.9% of this crystal's gap in HSE06. The tests and other runs of ours that the methods' notes cite mostly used earlier builds of the programs."], "on r²SCAN": ["Aligned by the mean electrostatic potential, HSE06's valence-band top lies 0.60 eV below r²SCAN's, and its conduction-band bottom 0.38 eV above r²SCAN's, whose gap is 4.33 eV with the supercell's settings. Unless it is said below, a deep level stays put while those edges move, so its depth changes by that edge's shift.", "With r²SCAN, VASP also relaxed the states that are stable or nearly so in a larger supercell, of 280 atoms whose images lie 12.8 Å apart, and corrected them likewise. That changed their energies by −0.25 eV at +2, −0.23 eV at +1, +0.15 eV at 0, −0.28 eV at −1 and −0.79 eV at −2. The results include those changes, while the structures are the first cell's. Any other charge takes the change of the nearest one that was repeated. Counting from the valence-band top, the first cell alone gave (+2/+1) at 0.69 eV; (+1/0) at 1.60 eV; (0/−1) at 2.95 eV; (−1/−2) at 4.47 eV. A still larger cell might move (+1/0), (0/−1) and (−1/−2) by up to as much again, either way.", "At a charge of −2, it has 4 C at 1.92 to 1.98 Å, where C had 4 C at 1.54 Å. At a charge of −1, with one unpaired electron and 70% of the atoms' spin on two C and one Ca, it has 4 C at 1.88 to 2.03 Å, where C had 4 C at 1.54 Å, and lies 0.3 Å off the site. At a charge of 0, it has 4 C at 1.82 to 2.06 Å, where C had 4 C at 1.54 Å, and lies 0.5 Å off the site. At a charge of +1, with one unpaired electron and 67% of the atoms' spin on three C, it has 5 C at 1.93 to 2.33 Å, where C had 5 C at 1.54 to 2.52 Å, and lies 0.3 Å off the site.", "At a charge of 0 the defect can capture an electron from the conduction-band bottom, which frees 2.78 eV. The atoms then move, by 0.9 amu^½ Å in mass-weighted distance, and give 0.28 eV to phonons, so the emission peaks at 2.50 eV. That relaxation includes its change of −0.01 eV from the first supercell to the larger one in r²SCAN, since that cell changed the two charges' energies unequally. By the forces that set off that motion, the phonons' mean energy is 94 meV, and so the Huang–Rhys factor is 2.9. That makes the band 0.38 eV wide at half its height in the cold, and 0.39 eV at 300 K. The two states' parabolas cross 5.6 eV up, which is the classical barrier to capture without light. Any error in HSE06's gap passes into these energies. Stiff modes rule the phonons' mean energy, so the Huang–Rhys factor is a lower bound. In our tests of an earlier version of this method in GaN, emission peaks were 0.15 to 0.9 eV too low, or 4 to 26% of its gap.", "The spin isn't settled, since in the first supercell, with two unpaired electrons the charge of 0 lies only about 0.13 eV higher than with none.", "These numbers aren't settled, and are only for information. With the Fermi level at the valence-band top, the formation energy came out at 15.32 eV at a charge of +3.", "With the Fermi level at the valence-band top, the formation energy is 17.48 eV at a charge of +4. By these runs that charge is never stable, and in a larger cell the defect may not keep it.", "The size correction reaches 1.5 eV in the first supercell, so the energy at a charge of +2 is less sure. HSE06 often makes so wide a gap too narrow, by a few tenths of an eV or, in the widest, by over 2 eV, so levels may lie further from one edge or both than is given, and one just inside the true gap may be missed. The edges' error also passes into the formation energies of charged states, and of those with a shallow or localised carrier.", "The chemical potentials rest on energies at 0 K in r²SCAN, by our DFT code, of the elements, the host and any competing phases, each relaxed within its symmetry and searched for lower magnetic states in small cells. Those phases were picked from lists of known and predicted crystals by earlier calculations and learned potentials' estimates, so one may have been missed. Unmeasured cells that seem to be only the host with a little of the guest weren't counted.", "The potentials depend on a compound of which our lists have no measured structure. If it isn't really so stable, the defect would usually cost less.", "By these energies, which may misrank them, this crystal lies at least 115 meV per atom above another form of its formula. Competing phases that are at least four fifths that formula were raised by as much for that part of their atoms, or that difference would count many times over.", "Carbon's chemical potential is diamond's own, counted from graphite."], "on HSE06": ["Our DFT code then relaxed the perfect cell and ten of the defect's structures in HSE06, on the same lattice. The perfect cell's atoms hardly moved. The valence-band top is the perfect cell's highest level, moved by HSE06's step from its k-point to the true top, and the gap of 5.3 eV is HSE06's by our DFT code.", "At each structure's end our DFT code searched for a lower electronic state, with the net spin free. The atoms were held in that search, so it can miss a state that is lower only once they have moved. At a charge of +4 the state that counts is that search's, with opposed moments and no net spin, and lies 0.16 eV below the state with no net spin from which the search began, which is part of its gain on relaxing.", "Last, this hybrid relaxed the defect straight from each supplied structure. At +1 that gave the state that counts, whose gain on relaxing is from there. At +2 that gave no clearly lower state that is counted.", "With r²SCAN, VASP also relaxed the states that are stable or nearly so in a larger supercell, of 280 atoms whose images lie 12.8 Å apart, and corrected them likewise. That changed their energies by −0.25 eV at +2, −0.23 eV at +1, +0.15 eV at 0, −0.28 eV at −1 and −0.79 eV at −2. HSE06 wasn't run in that cell, and its energies at those charges are given the same changes. A still larger cell might move a level by up to as much again, either way. Any other charge takes the change of the nearest one that was repeated.", "Counting from the valence-band top, the study from r²SCAN's energies, in the same gap, has (+2/+1) at 0.72 eV; (+1/0) at 1.98 eV; (0/−1) at 2.52 eV; (−1/−2) at 3.96 eV.", "At a charge of −2, it has 4 C at 1.93 to 1.99 Å, where C had 4 C at 1.54 Å. At a charge of −1, with one unpaired electron and 62% of the atoms' spin on two C and one Ca, it has 4 C at 1.88 to 2.04 Å, where C had 4 C at 1.54 Å, and lies 0.4 Å off the site. At a charge of 0, it has 4 C at 1.82 to 2.07 Å, where C had 4 C at 1.54 Å, and lies 0.5 Å off the site. At a charge of +1, with one unpaired electron and 57% of the atoms' spin on three C, it has 5 C at 1.93 to 2.33 Å, where C had 5 C at 1.54 to 2.52 Å, and lies 0.3 Å off the site. At a charge of +2, with two unpaired electrons and 63% of the atoms' spin on four C and one Ca, it has 4 C at 1.93 to 2.05 Å, where C had 4 C at 1.54 Å.", "The defect's own relaxation in HSE06 gained 0.18 eV at +4, 0.01 eV at +3, 0.06 eV at +2, 0.01 eV at +1, 0.01 eV at 0, 0.01 eV at −1 and 0.01 eV at −2.", "At a charge of 0 the defect can capture an electron from the conduction-band bottom, which frees 2.92 eV. The atoms then move, by 1.0 amu^½ Å in mass-weighted distance, and give 0.32 eV to phonons, so the emission peaks at 2.59 eV. By the forces that set off that motion, the phonons' mean energy is 92 meV, and so the Huang–Rhys factor is 3.5. That makes the band 0.41 eV wide at half its height in the cold, and 0.42 eV at 300 K. The two states' parabolas cross 5.2 eV up, which is the classical barrier to capture without light. Any error in HSE06's gap passes into these energies. Stiff modes rule the phonons' mean energy, so the Huang–Rhys factor is a lower bound. This hybrid's light, as it's calculated here, wasn't checked against measurement.", "HSE06 often makes so wide a gap too narrow, by a few tenths of an eV or, in the widest, by over 2 eV, so levels may lie further from one edge or both than is given, and one just inside the true gap may be missed."], "on DD-RSH-CAM": ["Our DFT code then relaxed the perfect cell and ten of the defect's structures in DD-RSH-CAM, on the same lattice. The perfect cell's atoms hardly moved. The valence-band top is the perfect cell's highest level, moved by DD-RSH-CAM's step from its k-point to the true top, and the gap of 5.6 eV is DD-RSH-CAM's by our DFT code. DD-RSH-CAM's share of exact exchange falls from 100% at short range to 17% at long range, which is the inverse of the crystal's electronic permittivity, and is half way between at 0.3 Å.", "At each structure's end our DFT code searched for a lower electronic state, with the net spin free. The atoms were held in that search, so it can miss a state that is lower only once they have moved. At a charge of +4 the state that counts is that search's, with opposed moments and no net spin, and lies 0.16 eV below the state with no net spin from which the search began, which is part of its gain on relaxing.", "Last, this hybrid relaxed the defect straight from each supplied structure. At +1 that gave the state that counts, whose gain on relaxing is from there. At +2 that gave no clearly lower state that is counted.", "With r²SCAN, VASP also relaxed the states that are stable or nearly so in a larger supercell, of 280 atoms whose images lie 12.8 Å apart, and corrected them likewise. That changed their energies by −0.25 eV at +2, −0.23 eV at +1, +0.15 eV at 0, −0.28 eV at −1 and −0.79 eV at −2. DD-RSH-CAM wasn't run in that cell, and its energies at those charges are given the same changes. A still larger cell might move a level by up to as much again, either way. Any other charge takes the change of the nearest one that was repeated. But the hybrid's state takes −0.23 eV at +2 instead, which is r²SCAN's change for another of its structures or spins.", "As the Fermi level rises through the gap, the defect's charge goes from +2 to +1, then 0, then −1, then −2. (+2/+1) lies 0.76 eV above the valence-band top and 4.80 eV below the conduction-band bottom. (+1/0) lies 2.07 eV above the valence-band top and 3.49 eV below the conduction-band bottom. (0/−1) lies 2.57 eV above the valence-band top and 2.98 eV below the conduction-band bottom. (−1/−2) lies 4.06 eV above the valence-band top and 1.50 eV below the conduction-band bottom.", "Counting from the valence-band top, the study from r²SCAN's energies, in HSE06's gap of 5.3 eV, has (+2/+1) at 0.72 eV; (+1/0) at 1.98 eV; (0/−1) at 2.52 eV; (−1/−2) at 3.96 eV. That puts (+2/+1) 4.58 eV, (+1/0) 3.32 eV, (0/−1) 2.78 eV and (−1/−2) 1.34 eV below HSE06's conduction-band bottom.", "At a charge of −2, it has 4 C at 1.93 to 1.99 Å, where C had 4 C at 1.54 Å. At a charge of −1, with one unpaired electron and 62% of the atoms' spin on two C and one Ca, it has 4 C at 1.89 to 2.04 Å, where C had 4 C at 1.54 Å, and lies 0.4 Å off the site. At a charge of 0, it has 4 C at 1.82 to 2.07 Å, where C had 4 C at 1.54 Å, and lies 0.5 Å off the site. At a charge of +1, with one unpaired electron and 58% of the atoms' spin on three C, it has 5 C at 1.93 to 2.32 Å, where C had 5 C at 1.54 to 2.52 Å, and lies 0.3 Å off the site. At a charge of +2, with two unpaired electrons and 63% of the atoms' spin on four C and one Ca, it has 4 C at 1.94 to 2.05 Å, where C had 4 C at 1.54 Å.", "The defect's own relaxation in DD-RSH-CAM gained 0.19 eV at +4, 0.01 eV at +3, 0.07 eV at +2, 0.01 eV at +1, 0.01 eV at 0, 0.01 eV at −1 and 0.01 eV at −2.", "At a charge of 0 the defect can capture an electron from the conduction-band bottom, which frees 2.98 eV. The atoms then move, by 1.0 amu^½ Å in mass-weighted distance, and give 0.33 eV to phonons, so the emission peaks at 2.65 eV. By the forces that set off that motion, the phonons' mean energy is 93 meV, and so the Huang–Rhys factor is 3.6. That makes the band 0.41 eV wide at half its height in the cold, and 0.42 eV at 300 K. The two states' parabolas cross 5.3 eV up, which is the classical barrier to capture without light. Any error in DD-RSH-CAM's gap passes into these energies. Stiff modes rule the phonons' mean energy, so the Huang–Rhys factor is a lower bound. This hybrid's light, as it's calculated here, wasn't checked against measurement."]}, "run_times": ["HSE06 single point, with a search for lower states, in our DFT code, 2 runs (128 atoms): 159 to 498 s each on 8 vCPUs (AMD EPYC, Intel Xeon).", "HSE06 relaxation, with a search for lower states, in our DFT code, 11 runs (128 atoms): 114 to 2,061 s each on 8 vCPUs (AMD EPYC, Intel Xeon).", "HSE06 band edges of the host in our DFT code (2 atoms): 4 s on 16 vCPUs (AMD EPYC).", "DD-RSH-CAM single point, with a search for lower states, in our DFT code, 2 runs (128 atoms): 202 to 252 s each on 8 vCPUs (AMD EPYC).", "DD-RSH-CAM relaxation, with a search for lower states, in our DFT code, 11 runs (128 atoms): 118 to 2,849 s each on 8 vCPUs (AMD EPYC, Intel Xeon).", "DD-RSH-CAM band edges of the host in our DFT code (2 atoms): 6 s on 16 vCPUs (AMD EPYC).", "HSE06 single point of a reference in our DFT code, 2 runs (1 to 4 atoms): 16 to 19 s each on 8 vCPUs (AMD EPYC, Intel Xeon).", "r²SCAN single point, with a search for lower states, in our DFT code, 6 runs (128 atoms): 28 to 545 s each on 8 vCPUs (AMD EPYC, Intel Xeon).", "r²SCAN single point of a reference in our DFT code, 2 runs (1 to 4 atoms): 4 to 5 s each on 8 vCPUs (AMD EPYC, Intel Xeon).", "G₀W₀ of the host in our DFT code (2 atoms): 8 s on 16 vCPUs (AMD EPYC).", "G₀W₀ of a doped supercell in our DFT code, 2 runs (128 atoms): 72 to 139 s each on 16 vCPUs (AMD EPYC, Intel Xeon)."]}